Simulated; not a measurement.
{"formula": "RbCuZrS3", "space_group": "Cmcm", "property": "the band gap in the modified Becke–Johnson potential, a semilocal stand-in for a hybrid", "method": {"name": "the mBJ potential, starting from the crystal as relaxed in r²SCAN", "program": "VASP 6.6.1", "run_in": "mBJ", "in_general": "Tran and Blaha's potential (2009) is made for gaps. It is self-consistent on the ground state's structure and magnetic order, without spin–orbit coupling. In our tests against measured gaps, it erred by 0.2 eV without bias for 29 common s–p semiconductors, where r²SCAN was 0.55 too low. mBJ averaged 0.7 too low for wide-gap insulators, 0.4 for empty d shells and 1.3 for copper(I). Open d shells can be far off. VASP gives the potential and its levels, and our own scripts find the band edges.", "caveats": ["The authors of mBJ fitted its two parameters to the measured band gaps of 23 solids, and this crystal may have been among them."]}, "values": {"band_gap_in_mBJ_in_eV": 0.91, "excess_of_the_least_direct_gap_over_the_band_gap_in_mBJ_in_eV": 0}, "structure": {"cell": {"a": 3.767, "b": 14.742, "c": 9.83}, "sites": [["Rb", "4c", 0, 0.2571, 0.25], ["Cu", "4c", 0, 0.5345, 0.25], ["Zr", "4a", 0, 0, 0], ["S", "4c", 0, 0.9416, 0.25], ["S", "8f", 0, 0.3841, 0.553]], "relaxed_in": "r²SCAN", "starting_structure": "a calculated one from the Alexandria database"}, "notes_on_the_results": {"notes": ["Band gap in mBJ, by VASP, on the structure that r²SCAN gave: 0.91 eV, direct, at Γ.", "The potential's strength c, which follows from the cell's mean of |∇ρ|/ρ, is 1.28. Becke and Johnson's own potential has c = 1.", "Band gap in r²SCAN itself, by our DFT code in the ground state: 0.85 eV, direct, at Γ."]}, "run_times": {"this_calculation": ["VASP, mBJ ground state and band-edge search (12 atoms, 80 k-points): 6.4 min on 16 vCPUs (AMD EPYC)."]}}